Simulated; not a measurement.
{"formula": "VO2", "space_group": "Pnma", "property": "orbital make-up of the electronic states", "method": {"name": "r²SCAN+U (U = 1 eV on V), with Löwdin's projections of the states", "program": "our DFT code", "known_error": "In our tests on eleven compounds of Cr to Ni, VASP's U, which acts on other orbitals than our DFT code's, gave the d states 1 to 9 points more of the valence edge, in one made the lowest empty state another band's, and moved the d states' centre up by up to 0.4 eV and the anion's p down by up to 0.6 in the five where those were compared, while another choice of orbitals often changes a share by 10 to 60% of itself."}, "notes": ["Our DFT code projects the states on free atoms' orbitals, made orthogonal by Löwdin's method, and our own script averages over energy, so counts and shares are approximate.", "A shell's centre is the mean energy of the middle 80% of its filled states, over all its element's atoms, and its marks are the means around their 10% and 90% points. Its count includes its share of the bonds, so a formally empty shell has one too.", "What a shell has below the lowest energy that is counted, as in the 2s bands of N, O and F, is left out, so its count can be short.", "Energies are from the Fermi level, and states are counted down to −12 eV. A shell may have gaps between its marks, so its centre is a mean and needn't be a level. Weight in a distant band can pull a mark far out, and the centre too.", "The U lowers the filled states of the shell that it acts on and raises the empty ones, so these figures depend on its size.", "Densities of states are of both spins, and are converged to about 5%, except beside narrow peaks and in dips. Those at the Fermi level are averaged over about 0.1 eV, so beside a steep edge they take in its tail.", "The rest of the states lies in shells that aren't named, such as most elements' outer s, or in no orbital, as between the atoms. Most metals' empty p shells aren't projected on, so their neighbours' counts and shares take in part of that weight.", "The remaining notes are on the crystal's structure and ground state.", "A real form can lie above another if it is made at high pressure or temperature. DFT can also misrank two forms, as r²SCAN puts rutile above anatase, and hcp Co above bcc.", "r²SCAN+U can choose the wrong magnetic order, or give one to a crystal that really has none.", "A U can give moments to a compound with one d electron that really has none, as it does the metal SrVO₃, and VO₂, whose ions really pair."], "caution": "The crystal's structure or ground state is in some doubt; see the notes after the results.", "values": {"filled_shells": {"V 3d": {"electrons_per_atom": 2.9, "centre_eV": -3.93, "lower_mark_eV": -6.5, "upper_mark_eV": -0.4}, "O 2p": {"electrons_per_atom": 4.8, "centre_eV": -4.4, "lower_mark_eV": -6.4, "upper_mark_eV": -2.5}}, "states_at_the_fermi_level_per_eV_per_atom": 0.073, "mean_states_per_eV_per_atom_in_ranges_from_the_fermi_level": {"−1.5 to 0 eV": 0.22, "−0.3 to 0 eV": 0.33, "0 to 0.3 eV": 0.097, "0 to 1.5 eV": 0.44}, "shares_at_the_fermi_level_percent": {"V 3d": 71, "O 2p": 27, "the rest": 2}, "states_at_the_fermi_level_per_eV_per_atom_of_its_element": {"V 3d": 0.15, "O 2p": 0.03}}, "structure": {"cell": {"a": 9.379, "b": 2.85, "c": 4.795}, "sites": [["V", "4c", 0.1368, 0.25, 0.0767], ["O", "4c", 0.2691, 0.25, 0.3664], ["O", "4c", 0.4735, 0.25, 0.7109]], "relaxed_in": "r²SCAN+U (U = 1 eV on V)", "starting_structure": "a measured one from the Crystallography Open Database"}, "ground_state": {"method": "r²SCAN+U", "program": "our DFT code", "energy_above_hull_meV_per_atom": 81, "magnetic_order": "ferromagnetic"}, "notes_on_the_results": {"notes": ["Within 1.5 eV of the Fermi level the density of states, per eV and atom and averaged over about 0.1 eV, is highest (0.89) at +1.20 eV. Unaveraged, it is under 0.002, as in a gap or a very light band, from about −1.82 to −1.22 eV.", "The remaining notes are on the crystal's structure and ground state.", "Started from a learned potential's guess instead, DFT relaxes the crystal into another form, with space group Pnma and 10.74 Å³ per atom, which is 27 meV per atom lower.", "The crystal lies 81 meV per atom above another structure of this formula, one from our own calculations in space group P2_1/c.", "Another structure of this formula, a measured one (COD 3000344) in space group P2_1/c, lies 72 meV per atom below the crystal.", "The electrons with a U may settle in several states, and this is the lowest that a search found in this cell.", "The crystal comes out as a metal with its U, which suits insulators: a U favours moments, and an order of charges or orbitals that would open a gap can be missed."]}, "run_times": {"this_property": ["Our DFT code, r²SCAN+U single point with density of states (12 atoms, 384 k-points, 2,254-point k-mesh for the density of states, spin-polarised): 33 s on 16 vCPUs (AMD EPYC)."]}}